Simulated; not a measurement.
{"formula": "LiEuVF6", "space_group": "C2/c", "property": "magnetic ordering temperature, exchange couplings and magnons", "method": {"name": "r²SCAN+U (U = 5.4 eV on Eu and 1 eV on V) linear response, with a classical Monte Carlo", "program": "The DFT code and UppASD 6.0.2", "known_error": "For each of ten metals of 3d elements in our tests, it gave too high an ordering temperature, by a factor of up to two, and for SrFeO₃ by four."}, "notes": ["The spins are turned slightly, with all the electrons free to relax, and the energy is mapped on E = −Σ J e·e over pairs of unit vectors, so a positive J favours parallel spins.", "The response is on a k-mesh of 147 points, with 192 empty bands and a smearing of 0.05 eV.", "The Curie–Weiss temperature is much rougher than an ordering temperature, and can have the wrong sign where couplings compete.", "A coupling's neighbours are the number of such pairs that an atom of its first site has, on average.", "The remaining notes are on the crystal's structure and ground state.", "The crystal's structure is within 0.1 Å of space group P-31c.", "r²SCAN can make the volume of a compound of divalent Eu 5% too small.", "r²SCAN+U can choose the wrong magnetic order, or give one to a crystal that really has none.", "With a U, an order of the d orbitals can distort a crystal far more than it really does."], "caution": "Some of these results are doubtful; see the notes after them.", "structure": {"cell": {"a": 5.203, "b": 8.961, "c": 10.242, "beta": 90.4}, "sites": [["Li", "4e", 0, 0.3331, 0.25], ["Eu", "4a", 0, 0, 0], ["V", "4e", 0, 0.6676, 0.25], ["F", "8f", 0.1398, 0.4974, 0.8586], ["F", "8f", 0.1763, 0.1814, 0.8591], ["F", "8f", 0.1834, 0.1785, 0.3585]], "relaxed_in": "r²SCAN+U (U = 1 eV on V)", "starting_structure": "a guess, made by putting other elements into another crystal's structure, and relaxing or resizing it with learned potentials"}, "values": {"curie_temperature_K": 38, "mean_field_temperature_K": 55, "curie_weiss_temperature_K": 31, "model_keeps_the_order": true, "magnon_bandwidth_meV": 18, "spin_wave_stiffness_meV_Å2": 15, "exchange_stiffness_pJ_per_m": 0.45, "mean_spins_with_what_they_induce_μB": {"Eu": 6.9, "V": 2.09}, "chief_couplings": [{"pair": "Eu–V", "distance_Å": 3.93, "neighbours": 2, "J_meV": 3.57}, {"pair": "Eu–V", "distance_Å": 3.93, "neighbours": 2, "J_meV": 2.54}, {"pair": "Eu–V", "distance_Å": 3.96, "neighbours": 2, "J_meV": 0.96}, {"pair": "Eu–Eu", "distance_Å": 5.12, "neighbours": 2, "J_meV": 0.03}]}, "ground_state": {"method": "r²SCAN+U", "program": "dft", "energy_above_hull_meV_per_atom": 36, "magnetic_order": "ferromagnetic"}, "notes_on_the_results": {"notes": ["In this calculation it is an insulator, with a gap of 0.24 eV. That is judged on a k-mesh, between whose points so narrow a gap may close.", "All of one atom's couplings add up to: Eu +14.3, V +14.1 meV. The model fades them out between 7 and 14 Å, and each sum is of the faded ones, though the chief couplings are given whole.", "In the model this order is stable against every small turn, so no spiral, canting or other order lies lower.", "The magnons are from linear spin-wave theory without anisotropy. Their stiffness is the geometric mean of three principal values that run from 8.9 to 23 meV Å².", "In our tests this response put near neighbours' couplings up to about 4 meV too far in favour of the order that it started from. With couplings as weak as these, that can decide whether the order is stable, and raise its temperature and its magnons' energies and speeds.", "The remaining notes are on the crystal's structure and ground state.", "The crystal's relaxation began in space group P-31c with 18 atoms in the primitive cell, and didn't keep that symmetry.", "r²SCAN puts europium's filled 4f states too high, which often closes a gap, and then makes its magnetic order unreliable. In that functional the crystal's electrons nearly fill whole bands, so the real one may well be a semiconductor."]}, "run_times": {"this_property": ["r²SCAN+U single point (18 atoms, 60 k-points, spin-polarised, light settings): 2.0 min on 4 vCPUs (Intel Xeon).", "r²SCAN+U single point with exchange couplings (18 atoms, 147 k-points, spin-polarised): 12 min on 16 vCPUs (Intel Xeon).", "UppASD, classical Heisenberg Monte Carlo temperature scan with the model's ground state and spin waves (4 spins and 386 couplings per cell, supercells of some thousands of spins): 31 s on 16 vCPUs (AMD EPYC).", "Together these used 3.4 vCPU-hours."]}}